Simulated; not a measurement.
{"formula": "TeSe2", "space_group": "R-3m", "property": "orbital make-up of the electronic states", "method": {"name": "r²SCAN+rVV10, with Löwdin's projections of the states", "program": "our DFT code", "known_error": "In our tests on 61 crystals, our DFT code and VASP agreed within 0.05 eV on a centre and 1 point on a share nine times in ten, but another choice of orbitals often changes a share by 10 to 60% of itself, and typically moves a centre by 0.1 eV, or by 0.3 for an early metal's d and 0.7 for a metal's p."}, "notes": ["Our DFT code projects the states on free atoms' orbitals, made orthogonal by Löwdin's method, and our own script averages over energy, so counts and shares are approximate.", "A shell's centre is the mean energy of the middle 80% of its filled states, over all its element's atoms, and its marks are the means around their 10% and 90% points. Its count includes its share of the bonds, so a formally empty shell has one too.", "Energies are from the valence-band top, and states are counted down to −17 eV. A shell may have gaps between its marks, so its centre is a mean and needn't be a level. Weight in a distant band can pull a mark far out, and the centre too.", "The shares of the highest filled and the lowest empty state are means over any states that are degenerate with them. Those within 0.3 eV can differ, since a flatter band nearby can outweigh that state.", "The rest of the states lies in shells that aren't named, such as most elements' outer s, or in no orbital, as between the atoms.", "These states are calculated without spin–orbit coupling, which would split Se 4p and Te 5p, and could mix or swap the make-up of the band edges.", "The remaining notes are on the crystal's structure and ground state.", "The ground state's two gaps alone don't show whether spin–orbit coupling has inverted the bands.", "With spin–orbit coupling a gap in r²SCAN+rVV10 is usually too narrow, unless the bands are inverted, so it needn't be nearer the real one than the gap without."], "caution": "The crystal's structure or ground state is in some doubt; see the notes after the results.", "structure": {"cell": {"a": 3.937, "c": 18.793}, "sites": [["Te", "3a", 0, 0, 0], ["Se", "6c", 0, 0, 0.2448]], "relaxed_in": "r²SCAN+rVV10", "starting_structure": "a calculated one from the Alexandria database"}, "values": {"filled_shells": {"Te 5s": {"electrons_per_atom": 2.0, "centre_eV": -11.48, "lower_mark_eV": -14.9, "upper_mark_eV": -3.1}, "Te 5p": {"electrons_per_atom": 3.2, "centre_eV": null, "lower_mark_eV": null, "upper_mark_eV": -3.0}, "Se 4p": {"electrons_per_atom": 4.4, "centre_eV": -2.56, "lower_mark_eV": -5.8, "upper_mark_eV": -0.7}}, "shares_within_0.3_eV_of_the_valence_band_top_percent": {"Se 4p": 84, "Te 5s": 12, "Te 5p": 2, "the rest": 2}, "shares_within_0.3_eV_of_the_conduction_band_bottom_percent": {"Te 5p": 51, "Se 4p": 32, "Te 5s": 1, "the rest": 16}, "shares_of_the_highest_filled_state_percent": {"Se 4p": 80, "Te 5s": 15, "the rest": 5}, "shares_of_the_lowest_empty_state_percent": {"Te 5p": 62, "Se 4p": 18, "the rest": 19}}, "ground_state": {"method": "r²SCAN+rVV10", "program": "our DFT code", "energy_above_hull_meV_per_atom": 18, "magnetic_order": "none"}, "notes_on_the_results": {"notes": ["Part of Te 5p lies far down, among the s bands, which pull its lower mark down to −10.4 eV, and can pull its centre too, which comes out at −4.81 eV, so neither is given as a value.", "The remaining notes are on the crystal's structure and ground state.", "The crystal lies 18 meV per atom above another structure of this formula, one from the Materials Project in space group C2, whose strongest bonds, judged by their lengths, form chains.", "In r²SCAN+rVV10, a gap as narrow as this crystal's is often half the real one, or less."]}, "run_times": {"this_property": ["Our DFT code, r²SCAN+rVV10 single point with density of states (3 atoms, 9×9×9 k-mesh, 17×17×17 k-mesh for the density of states): 5 s on 16 vCPUs (AMD EPYC)."]}}